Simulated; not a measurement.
{"material": "amorphous Ge₂₄As₂₀Te₅₆", "family": "selector and phase-change alloys", "design": {"base": "Te", "second": "Ge", "second_percent": 24, "third": "As", "third_percent": 20, "fourth": null, "fourth_percent": 0}, "nominal_atomic_percent": {"As": 20.0, "Ge": 24.0, "Te": 56.0}, "method": "One cell of this glass, which learned potentials quenched from the melt and DFT then relaxed. One cell's values scatter about the glass's. The melts were cooled under a load, which was chosen to bring six trial glasses near their measured densities. So fast a quench leaves more disorder than a real glass has, and the composition may really crystallise or unmix. VASP then calculated the cells in r²SCAN+rVV10 at one k-point, without spin. A learned potential proposes how the ions follow a strain or a field, and directions in which it slides are pinned. That can leave one cell's modulus a fifth too high. The moduli are Voigt's averages, an upper bound. Neighbours are counted within 0.4 Å of the sum of their covalent radii but not across four-membered rings, and their means are over the atoms. The mean bond length averages each kind of bond's median. The formation energy is from the elements' crystals and molecules, with no correction. The electrons' responses are plain r²SCAN's. The spectrum is of independent electrons on a finer mesh, with the empty bands raised by HSE06's shift. Tauc's line is fitted where α is 100,000 to 400,000 per cm. The index is at 1550 nm, from that spectrum alone. The index leaves out the defects' absorption, below the Tauc gap or under 0.25 eV in r²SCAN. A nearly gapless cell's index can be a fifth from the others'.", "check_against_measurements": {"summary": "Against measurements on chalcogenide films and glasses, this method's mean error, and its root-mean-square error in a change, were: density 3% low and 4% (32 cases, and 1 with no value); Young's modulus 14% low and 20% (32 cases); index 7% high and 11% (18 cases); dielectric constant κ 4% high and 24% (8 cases, and 2 with no value); Tauc gap 22% low and 29% (27 cases). Over amorphous materials of all sorts, they were 1% high and 2% for 50 bond lengths, and 1% high and 13% for 53 coordination numbers. Between like materials the Tauc gap did no better than predicting no change. There were too few cases to judge dielectric constant κ. No formation energy or thermal conductivity was compared.", "properties": {"density": {"bar": "met", "least_change_taken_as_resolved": "10%"}, "Young's modulus": {"bar": "missed, with an error in a change of 20%, against a bar of 13% and 44% for predicting no change", "least_change_taken_as_resolved": "22%"}, "refractive index": {"bar": "missed, with an error in a change of 11%, against a bar of 3.5% and 22% for predicting no change", "least_change_taken_as_resolved": "13%"}, "mean bond length": {"bar": "missed, with an error in a change of 2.7% among films, against a bar of 2% and 22% for predicting no change", "least_change_taken_as_resolved": "4%"}, "mean coordination number": {"bar": "missed, with an error in a change of 13% (15% among films), against a bar of 10% and 69% for predicting no change", "least_change_taken_as_resolved": "17%"}}, "failed": {"Tauc gap, between like materials": "an error in a change of 29%, against a bar of 9% and 24% for predicting no change"}}, "atoms_in_the_cell": {"As": 20, "Ge": 24, "Te": 56}, "density_g_per_cm3": 5.203, "youngs_modulus_gpa": 20.535, "mean_coordination": 2.7, "mean_bond_length_angstrom": 2.621, "formation_energy_ev_per_atom": 0.06, "static_dielectric_constant": 19.662, "refractive_index": 4.107, "tauc_gap_ev": 0.616, "bulk_modulus_gpa": 14.913, "shear_modulus_gpa": 8.081, "electronic_dielectric_constant": 14.058, "hse06_gap_between_levels_at_gamma_ev": 0.842, "failures": [], "structure_from_the_learned_potential": {"cubic_cell_side_angstrom": 14.797, "positions_angstrom": {"As": [[10.61, 11.204, 2.803], [14.03, 11.741, 4.586], [0.751, 9.851, 1.779], [4.905, 10.884, 5.443], [0.428, 13.965, 11.102], [5.314, 13.166, 6.265], [11.14, 12.217, 13.649], [13.137, 11.087, 12.717], [2.676, 6.836, 0.143], [5.931, 8.071, 1.793], [3.126, 5.299, 13.068], [0.819, 7.932, 13.641], [6.412, 11.767, 9.789], [1.057, 10.145, 4.192], [1.162, 5.725, 1.791], [11.702, 14.473, 12.727], [7.579, 9.511, 3.032], [12.772, 10.039, 5.841], [2.769, 5.446, 3.677], [7.31, 12.837, 7.751]], "Ge": [[4.87, 13.482, 10.556], [6.711, 13.538, 4.264], [10.98, 1.175, 14.533], [13.547, 12.221, 10.542], [13.649, 8.278, 10.105], [10.153, 9.917, 8.864], [12.194, 0.551, 8.574], [9.875, 3.807, 9.191], [11.495, 4.201, 2.163], [4.033, 7.717, 6.461], [3.015, 11.635, 4.018], [7.733, 0.244, 1.312], [2.611, 1.121, 8.576], [2.538, 8.822, 10.401], [11.927, 9.305, 3.67], [12.942, 7.141, 7.956], [12.144, 12.258, 1.145], [8.643, 10.011, 12.452], [12.1, 3.58, 6.085], [6.582, 11.733, 2.496], [6.401, 8.981, 8.936], [4.261, 5.421, 9.175], [4.449, 2.216, 11.899], [9.528, 0.55, 2.98]], "Te": [[4.408, 13.041, 13.048], [5.252, 1.517, 7.558], [3.945, 2.489, 5.213], [2.952, 0.61, 13.332], [1.549, 3.149, 1.383], [0.038, 10.409, 9.179], [6.267, 0.934, 10.567], [7.143, 7.437, 14.322], [4.943, 7.382, 10.879], [1.468, 2.173, 6.367], [0.785, 6.744, 11.155], [8.604, 8.278, 10.369], [9.334, 9.633, 1.086], [11.891, 8.885, 11.929], [2.184, 14.023, 4.614], [4.692, 4.478, 2.078], [14.52, 8.093, 6.115], [9.566, 3.992, 6.578], [14.188, 0.041, 13.412], [11.895, 12.796, 8.59], [2.896, 13.064, 8.924], [3.515, 7.931, 3.911], [11.664, 4.947, 10.743], [9.615, 4.79, 12.664], [9.115, 14.097, 5.167], [0.42, 13.054, 6.506], [8.303, 10.549, 6.915], [7.831, 12.647, 0.41], [6.18, 4.392, 7.618], [5.757, 0.794, 2.931], [8.554, 12.351, 11.113], [5.448, 4.044, 13.44], [14.788, 12.24, 0.966], [13.415, 4.292, 3.935], [13.397, 8.342, 1.725], [2.813, 3.465, 10.22], [6.613, 7.192, 6.825], [4.101, 11.56, 1.654], [13.573, 4.584, 8.074], [8.462, 1.879, 14.241], [3.54, 10.046, 7.532], [10.407, 7.255, 4.247], [7.748, 4.466, 10.549], [6.02, 9.656, 13.089], [9.419, 3.124, 3.32], [12.412, 3.329, 14.654], [10.525, 6.494, 1.453], [1.27, 3.447, 13.465], [9.997, 1.267, 9.722], [6.863, 5.912, 2.946], [12.517, 1.022, 6.041], [11.955, 0.03, 2.007], [10.456, 7.584, 7.384], [14.497, 1.261, 9.705], [2.214, 9.994, 12.848], [2.388, 5.997, 7.448]]}}, "structure_relaxed_by_dft": {"cubic_cell_side_angstrom": 14.911, "positions_angstrom": {"As": [[10.658, 11.236, 2.789], [14.143, 11.828, 4.574], [0.75, 9.945, 1.747], [4.898, 11.015, 5.486], [0.455, 14.022, 11.214], [5.369, 13.254, 6.392], [11.203, 12.339, 13.656], [13.266, 11.159, 12.797], [2.802, 6.961, 0.042], [6.001, 8.121, 1.844], [3.199, 5.399, 13.086], [0.894, 8.074, 13.688], [6.376, 11.812, 9.932], [1.09, 10.245, 4.164], [1.217, 5.895, 1.679], [11.817, 14.587, 12.768], [7.675, 9.544, 3.109], [12.904, 10.117, 5.861], [2.748, 5.541, 3.64], [7.339, 12.895, 7.921]], "Ge": [[4.814, 13.564, 10.617], [6.779, 13.611, 4.374], [11.026, 1.154, 14.594], [13.67, 12.257, 10.6], [13.781, 8.323, 10.125], [10.247, 10.041, 8.985], [12.298, 0.456, 8.652], [9.973, 3.817, 9.281], [11.64, 4.206, 2.176], [4.132, 7.796, 6.572], [3.016, 11.824, 4.058], [7.804, 0.191, 1.405], [2.577, 1.145, 8.636], [2.561, 8.86, 10.417], [12.017, 9.369, 3.694], [13.083, 7.182, 7.967], [12.143, 12.326, 1.088], [8.734, 10.131, 12.578], [12.207, 3.572, 6.156], [6.651, 11.789, 2.611], [6.527, 9.065, 9.053], [4.324, 5.463, 9.314], [4.46, 2.27, 11.946], [9.617, 0.522, 3.023]], "Te": [[4.522, 13.301, 13.179], [5.159, 1.618, 7.516], [3.825, 2.663, 5.22], [2.93, 0.662, 13.368], [1.543, 3.314, 1.293], [0.033, 10.46, 9.158], [6.169, 0.945, 10.492], [7.196, 7.53, 14.464], [4.992, 7.492, 10.953], [1.374, 2.209, 6.461], [0.818, 6.815, 11.26], [8.748, 8.335, 10.486], [9.363, 9.608, 1.109], [12.027, 8.969, 11.956], [2.177, 14.225, 4.7], [4.708, 4.57, 2.077], [14.631, 8.129, 6.076], [9.683, 4.073, 6.67], [14.284, 0.042, 13.509], [11.819, 12.822, 8.838], [2.8, 13.099, 9.037], [3.561, 7.994, 4.017], [11.783, 4.966, 10.807], [9.754, 4.609, 12.768], [9.236, 14.131, 5.197], [0.458, 13.049, 6.531], [8.413, 10.665, 7.011], [7.929, 12.695, 0.512], [6.201, 4.427, 7.685], [5.841, 0.784, 3.037], [8.488, 12.47, 11.281], [5.479, 4.098, 13.52], [14.794, 12.302, 0.936], [13.547, 4.208, 3.988], [13.524, 8.403, 1.772], [2.783, 3.501, 10.311], [6.715, 7.212, 6.995], [4.176, 11.619, 1.722], [13.649, 4.602, 8.144], [8.468, 1.743, 14.333], [3.625, 10.134, 7.612], [10.536, 7.281, 4.282], [7.843, 4.479, 10.656], [6.125, 9.755, 13.211], [9.52, 3.128, 3.238], [12.486, 3.316, 14.743], [10.657, 6.539, 1.515], [1.275, 3.577, 13.47], [10.078, 1.252, 9.731], [6.841, 5.974, 3.08], [12.706, 1.021, 6.133], [11.992, 14.902, 1.944], [10.6, 7.732, 7.456], [14.627, 1.167, 9.764], [2.235, 10.139, 12.843], [2.417, 6.21, 7.685]]}}, "run_times": ["melt and quench on a learned NEP in LAMMPS, and an anneal on PET-MAD-S 1.6, 6 runs (100 atoms): 844 to 1,467 s each on 4 vCPUs (AMD EPYC, Intel Xeon).", "r²SCAN+rVV10 relaxation in VASP, 6 runs (100 atoms): 432 to 2,055 s each on 16 vCPUs (AMD EPYC, Intel Xeon).", "r²SCAN response to a field in VASP, 4 runs (100 atoms): 2,356 to 4,354 s each on 16 vCPUs (AMD EPYC, Intel Xeon).", "r²SCAN+rVV10 force constants in VASP, 4 runs (100 atoms): 499 to 573 s each on 16 vCPUs (AMD EPYC).", "r²SCAN+rVV10 elastic constants in VASP, 6 runs (100 atoms): 630 to 1,371 s each on 16 vCPUs (AMD EPYC).", "HSE06 levels in VASP, 4 runs (100 atoms): 194 to 281 s each on 16 vCPUs (AMD EPYC).", "r²SCAN optical spectrum in VASP, 4 runs (100 atoms): 412 to 1,567 s each on 16 vCPUs (AMD EPYC)."]}